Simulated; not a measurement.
{"formula": "Ca4Ce3NpN8", "space_group": "R-3m", "property": "magnetic ground state among collinear orders", "method": {"name": "r²SCAN", "program": "dft", "known_error": "On compounds of Ce, Yb and the actinides in our tests, it told rightly whether a magnet has a net moment or is an antiferromagnet in 29 of 41, and gave moments to 30 of 43 that have no magnetic order."}, "notes": ["The moments are spins alone, and a site's is that within a sphere whose radius is about 0.4 of its atom's shortest bond.", "A label such as N2 counts that element's sites, in the structure's order.", "The values with spin–orbit coupling rest on a further run, with no atom moved and the spins started along c. All the others leave it out. A small change in an actinide's spin doesn't show that the coupling matters little.", "A partly filled 5f shell has several states in r²SCAN, and a calculation can end in one that is up to 0.1 eV per atom above the lowest, with another gap and another ranking of the magnetic orders.", "The moments on neptunium are the spins alone, without the orbital moment, which opposes the spin and is usually as large or larger. The real moments on neptunium, and their order, may be quite different, or they may vanish.", "r²SCAN puts the filled 5f levels of neptunium too high and the empty ones too low, so the real gap may be much wider than r²SCAN's.", "With spin–orbit coupling a gap in r²SCAN is usually too narrow, so it needn't be nearer the real one than the gap without."], "caution": "Some of these results are doubtful; see the notes after them.", "structure": {"cell": {"a": 7.114, "c": 17.083}, "sites": [["Ca", "3a", 0, 0, 0], ["Ca", "9e", 0.5, 0, 0], ["Ce", "9d", 0.5, 0, 0.5], ["Np", "3b", 0, 0, 0.5], ["N", "6c", 0, 0, 0.2403], ["N", "18h", 0.1645, 0.8355, 0.5737]], "relaxed_in": "r²SCAN", "starting_structure": "a calculated one from the Alexandria database"}, "values": {"magnetic_order": "antiferromagnetic", "kind_of_order_is_decided_in_this_method": false, "net_moment_μB_per_formula_unit": 0.0, "site_moments_μB": {"Ce": [0.05, -0.05, 0.0], "Np": [2.6, -2.6], "N2": [0.03, -0.03]}, "with_spin_orbit": {"sizes_of_spin_moments_μB": {"Np": 2.42}}, "without_it_on_the_same_k_points": {"sizes_of_spin_moments_μB": {"Np": 2.6}}, "list_of_orders_from_another_structure_or_filling": [{"order": "the ground state's order (spins opposed in 1/3 of the Np–Np pairs at 7.02 Å)", "energy_meV_per_magnetic_atom": -189}, {"order": "spins opposed in 2/3 of the Np–Np pairs at 7.02 Å", "energy_meV_per_magnetic_atom": -165}, {"order": "parallel spins", "energy_meV_per_magnetic_atom": 0}, {"order": "spins opposed in all of the Np–Np pairs at 7.02 Å", "energy_meV_per_magnetic_atom": 0.4}]}, "ground_state": {"method": "r²SCAN", "program": "dft", "energy_above_hull_meV_per_atom": 1}, "notes_on_the_results": {"notes": ["By their coarse meshes of k-points, the list's energies can be several meV off.", "The magnetic order is undecided, since the states that were compared may fill their orbitals differently. The values are for the one that ends lowest. Spins are opposed in 1/3 of the Np–Np pairs at 7.02 Å and in 2/3 at 7.11 Å. The spins form alternating (101) layers, 5.8 Å apart. With its spins parallel, the net moment is 3.00 μB per formula unit, which counts the spin outside the spheres too.", "This is the lowest state found from seven collinear starts. The list's distances and energies, per Np, are from rougher runs with fewer k-points, on the structure to which parallel spins first relaxed. With the full k-points, this state lies 66 meV per Np below parallel spins. The list leaves out the state without moments, which lies at +1013. In the list, the states at 0 and +0.4 are metals.", "The starting structure's symmetry leaves electrons in a partly filled degenerate level, which this order's lower symmetry splits. Parallel spins weren't found with it split alike, so the difference between the two isn't a coupling of spins alone.", "Spin–orbit coupling, which the search of orders leaves out, splits an f shell's levels by itself, so the real crystal may gain nothing by distorting.", "The list is from before parallel spins gained 159 meV per Np, so its differences hold much of that gain, and aren't couplings of the spins.", "The ground state's band edges weren't searched for again with spin–orbit coupling, so its gap with that may be too wide.", "A run with spin–orbit coupling can settle in several states, so it was started both afresh and from the saved density of a run without the coupling. The start from the density gives the values with the coupling, since it ended 122 meV per Np atom below the fresh start, which had a gap of 0.45 eV. These starts can't rule out a still lower state. Each run that read the density was on the DFT code, and its time includes a repeat of the run that saved it."]}}